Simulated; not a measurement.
{"formula": "NiInGaF6", "space_group": "P312", "property": "Bader charges", "method": {"name": "r²SCAN+U (U = 2.4 eV on Ni), with Bader's analysis of the density", "program": "our DFT code", "known_error": "In our tests on over 100 crystals, our DFT code's and VASP's mean charges of an element differed by 0.01 e in the median, and by about 0.3 e at most, in perchlorates, where our DFT code's match a calculation with all the electrons."}, "notes": ["A Bader charge is not an oxidation state: in a salt it's usually smaller, and in an alloy it also counts how the atoms share the space.", "Our own script averages the atoms' charges, and gives any maximum of the density on a bond between two like atoms of a non-metal or metalloid to those atoms.", "The remaining notes are on the crystal's structure and ground state.", "In our tests on five chlorides and bromides, the gap in r²SCAN with a U was up to 1.5 eV too narrow. We have tested no fluoride, whose gap may be several eV too narrow.", "r²SCAN+U can choose the wrong magnetic order, or give one to a crystal that really has none."], "caution": "The crystal's structure or ground state is in some doubt; see the notes after the results.", "structure": {"cell": {"a": 5.212, "c": 6.013}, "sites": [["Ni", "1a", 0, 0, 0], ["In", "1d", "1/3", "2/3", 0.5], ["Ga", "1e", "2/3", "1/3", 0], ["F", "6l", 0.3492, 0.0475, 0.8231]], "relaxed_in": "r²SCAN+U (U = 2.4 eV on Ni)", "starting_structure": "a calculated one from the Alexandria database"}, "values": {"mean_charges_e": {"Ni": 1.49, "In": 0.99, "Ga": 2.18, "F": -0.78}, "mean_basin_volumes_Å3": {"Ni": 9.0, "In": 31.0, "Ga": 6.5, "F": 15.1}}, "ground_state": {"method": "r²SCAN+U", "program": "our DFT code", "energy_above_hull_meV_per_atom": 99, "magnetic_order": "ferromagnetic", "kind_of_order_is_decided_in_this_method": false}, "notes_on_the_results": {"notes": ["The basins leave out 3% of the cell, where the density is under 0.001 electrons per bohr³.", "The remaining notes are on the crystal's structure and ground state.", "The lowest calculated mixture of competing phases rests on the fitted energy of Ni, with which that metal's compounds are usually off by 0.1 eV for each of its atoms, and seldom by over 0.3. Alloys and other metal-rich compounds of Ni are left out in r²SCAN+U, and one of them might lower the mixture.", "The magnetic order is undecided, since the lowest states are too close to rank with confidence.", "The gap depends on the order: in r²SCAN+U and on the same k-points, another state, with opposed spins and no net moment, has a gap that is 0.16 eV wider."]}, "run_times": {"this_property": ["Our DFT code, r²SCAN+U single point with Bader charges (9 atoms, 288 k-points, spin-polarised): 37 s on 4 vCPUs (AMD EPYC)."]}}